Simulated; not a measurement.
{"step": "RuCl2(CO)2* → RuCl2(CO)* + CO*", "face": "Ru(0001)", "about": "Part of a network of reactions for the thermal atomic layer deposition of Ru on itself. The slab was cut from the crystal at rev-vdW-DF2's lattice (a = 2.711, c = 4.276 Å), and is 6.4 Å thick, with its lowest 50% of atoms held. In rev-vdW-DF2's tests of this slab with Cl, CO and an adatom, a finer k-mesh than the energies' moved an energy of adsorption by up to 0.01 eV (0.5%), a wider cell (where the site was the same) by 0.01 eV (0.6%), and more held layers by 0.07 eV (3.3%), where the percentages are of those energies' mean size.", "method": "Plane-wave PAW DFT in our DFT code. rev-vdW-DF2 made the structures and vibrations, from starts that learned potentials proposed, and r²SCAN+rVV10, optB88-vdW and RPBE are single points on those structures. optB88-vdW is close kin to rev-vdW-DF2, so their agreement shows little, and RPBE has no dispersion, so it binds large fragments too weakly. A star marks what is adsorbed. Each fragment is alone in its cell on a clean face, where a film that grows is crowded and rough. Energies are electronic, with no zero-point energy unless they say so. The slab is Ru64, with its lowest 32 atoms held, in a cell of 1.02 nm² by 22.5 Å, with a dipole correction. Its k-mesh is 2×2 shifted for structures and 3×3 shifted for energies, which are extrapolated from a Gaussian smearing of 0.2 eV. Each energy had a search for lower electronic states. rev-vdW-DF2's also tested for a magnet, and the other methods have spin only where it found one. Wavenumbers are with the slab held still, so by the reduced mass the stretch of a bond to one of its atoms is too low, by up to about half where that atom is much the lighter. Reactants and products are each at their lowest found, and apart, from runs that aren't among those timed here. Atoms count as bonded within 1.22 times the sum of their covalent radii plus 0.1 Å, and hollows of different stacking aren't told apart.", "search": "The learned potential PET-MAD began 18 scans and 40 guesses with the bonds half made, and refined the lowest, which it also tried at 24 other places. Another learned potential climbed from 32 copies of the lowest tops. DFT tried 4 of the lowest paths, and a lower one may exist. Moves between sites and conformers are taken to be faster than the step. One calculator jumped between all these structures, which is the likely cause of any warning on its trajectory's energy.", "known_errors": ["Against 15 barriers of small molecules on Ru, Rh, Ir and NiAl, derived from measurements (three are those of functionals that match molecular beams, one of them RPBE), the mean absolute error was 0.41 eV (46% of the mean size) in rev-vdW-DF2, 0.50 (55%) in r²SCAN+rVV10, 0.35 (39%) in optB88-vdW and 0.16 (18%) in RPBE. On average rev-vdW-DF2 put the 7 from the gas 0.56 eV (77%) too low, the 5 splittings on the surface 0.29 eV (31%) too low and the 3 recombinations 0.28 eV (22%) too high. In rev-vdW-DF2, 29 differences between them of over 0.2 eV (0.87 on average) were 58% off, and 86% had the right sign. So rev-vdW-DF2 missed our pass mark (0.2 eV and 25%, with differences under 50% off and 85% right in sign). RPBE met it. Trends between faces are barely tested. No measured case had a halogen, a precursor or a large ligand, or was on Mo or a silicide.", "In all 26 whole reactions that were checked against tabulated enthalpies (of metal halides, carbonyls and RuO₄), all four methods put the way from the gaseous precursor to the film too far uphill, by a mean 1.6 to 1.9 eV a molecule (47% to 57% of the mean size). Their spread doesn't show this error, and how it's shared among the steps is unknown.", "A random 162 steps were searched again on PET-MAD alone, about three times as hard and from another seed. In rev-vdW-DF2 its top was over 0.1 eV lower (about 14% of a typical barrier) in 24, and that much higher in 11. Only 10 of the lower ones were converged saddles that lead to the products, and those were at most 0.5 eV lower.", "As a test of the program alone, VASP made r²SCAN+rVV10 single points on the same structures for 1099 steps of smaller fragments without spin. Its barriers differed from our DFT code's by a mean 0.004 eV (0.6% of their mean size), and by at most 0.03."], "outcome": "The top is a saddle that was converged on DFT's forces, with a negative curvature along its mode. DFT relaxations from its two sides gave the structures before and after it. Those could stop at 0.05 eV/Å, so either may be a shelf and no true minimum.", "top_above_the_reactants_eV": {"rev-vdW-DF2": 0.51, "r²SCAN+rVV10": 0.54, "optB88-vdW": 0.52, "RPBE": 0.52, "range": "0.03 eV, 6% of their mean size (0.03 eV without RPBE)"}, "reaction_energy_eV": {"rev-vdW-DF2": 0.32, "r²SCAN+rVV10": 0.33, "optB88-vdW": 0.36, "RPBE": 0.26, "range": "0.10 eV, 31% of their mean size (0.04 eV without RPBE)", "signs": "agree"}, "rates": {"about": "By transition-state theory, at kT/h over the highest in free energy of the top and the two sides, with no tunnelling, diffusion or count of equivalent paths. Where two fragments meet, a constant is per site, and is to be multiplied by both coverages. The adsorbate's atoms vibrate harmonically on a rigid slab, with imaginary modes and those under 50 cm⁻¹ raised to that, which understates the entropy of what is loosely bound.", "°C": [200, 300, 400], "forward": {"rev-vdW-DF2_zero_point_change_to_the_top_eV": -0.03, "rev-vdW-DF2_prefactor_over_the_top_at_300_°C_per_s": "2.3e+13", "log10_rate_constant_per_s": {"rev-vdW-DF2": [8.2, 9.2, 9.8], "r²SCAN+rVV10": [7.9, 8.9, 9.6], "optB88-vdW": [8.2, 9.1, 9.8], "RPBE": [8.1, 9.1, 9.7], "range": [0.3, 0.3, 0.2], "range_without_RPBE": [0.3, 0.3, 0.2]}}, "backward": {"rev-vdW-DF2_zero_point_change_to_the_top_eV": -0.01, "rev-vdW-DF2_prefactor_over_the_top_at_300_°C_per_s": "4.7e+12", "log10_rate_constant_per_s": {"rev-vdW-DF2": [10.8, 11.1, 11.4], "r²SCAN+rVV10": [10.5, 11.0, 11.2], "optB88-vdW": [11.1, 11.4, 11.6], "RPBE": [10.0, 10.5, 10.9], "range": [1.1, 0.9, 0.7], "range_without_RPBE": [0.6, 0.4, 0.4]}}}, "in_rev-vdW-DF2": {"apart": {"RuCl2(CO)2*": "Ru to 3 Ru; C to 1 Ru (×2); Cl to 2 Ru (×2)", "RuCl2(CO)*": "Ru to 3 Ru; C to 3 Ru; O to 1 Ru; Cl to 1 Ru (×2)", "CO*": "C to 1 Ru"}, "along_the_path": {"before": {"eV_against_the_top_on_the_structures_mesh": -0.5, "parting_Ru1–C4_Å": 2.0, "bonded": "Ru to 3 Ru; C to 1 Ru (×2); Cl to 2 Ru (×2)"}, "top": {"eV_against_the_top_on_the_structures_mesh": 0.0, "parting_Ru1–C4_Å": 3.18, "bonded": "Ru to 3 Ru; C to 1 Ru; C to 3 Ru; Cl to 2 Ru (×2)"}, "after": {"eV_against_the_top_on_the_structures_mesh": -0.07, "parting_Ru1–C4_Å": 3.47, "bonded": "Ru to 3 Ru; C to 1 Ru; C to 3 Ru; Cl to 2 Ru (×2)"}}, "at_the_top": {"bonds_to_the_slab_Å": {"Ru1–Ru(s)": [2.34, 2.71, 2.8], "C2–Ru(s)": [2.11], "C4–Ru(s)": [1.91, 2.54, 2.54], "Cl6–Ru(s)": [2.51, 2.53], "Cl7–Ru(s)": [2.51, 2.61]}, "own_bonds_Å": {"Ru1–C2": 1.96, "C2–O3": 1.18, "C4–O5": 1.18, "Ru1–Cl6": 2.6, "Ru1–Cl7": 2.53}, "bader_charge_e": -1.19, "bader_charges_e": {"Ru1": 0.46, "C2": 0.71, "O3": -1.08, "C4": 0.72, "O5": -1.09, "Cl6": -0.45, "Cl7": -0.46}, "work_function_eV": {"clean": 5.3, "with_it": 5.5}, "d_band_centre_of_the_bonded_atoms_when_clean_eV": -1.46, "largest_move_of_a_slab_atom_Å": 0.18, "wavenumbers_cm-1": "117i 41 46 59 79 100 115 128 167 178 189 205 210 214 311 357 406 412 440 1772 1839", "structure_Å": "Ru1 0.00 0.00 2.03; C2 -1.18 1.55 2.22; O3 -1.61 2.22 3.10; C4 2.43 2.02 1.74; O5 2.83 2.23 2.83; Cl6 -1.75 -1.92 2.15; Cl7 1.82 -1.74 2.16; Ru(s) 0.10 -0.84 -0.16; Ru(s) -1.23 1.49 0.12; Ru(s) 1.47 1.50 0.18; Ru(s) 4.22 1.47 0.03; Ru(s) 2.82 3.85 0.02; Ru(s) -1.27 -3.20 0.03; Ru(s) -2.64 -0.91 0.03; Ru(s) 1.47 -3.20 0.03; Ru(s) 2.83 -0.91 0.02"}}, "run_times": ["a search for a fragment's poses with the learned potential PET-MAD (71 atoms): 503 s on 16 vCPUs (AMD EPYC).", "a search for a step's saddles with the learned potential PET-MAD (71 atoms): 1,250 s on 16 vCPUs (AMD EPYC).", "rev-vdW-DF2 search for a saddle and its ends in our DFT code, with the learned potential PET-MAD choosing the steps, 2 runs (71 atoms): 439 to 1,894 s each on 16 vCPUs (AMD EPYC).", "rev-vdW-DF2 relaxation of a slab in our DFT code (64 atoms): 29 s on 16 vCPUs (AMD EPYC).", "rev-vdW-DF2 single point on a slab in our DFT code, with a search for lower electronic states, 3 runs (64 to 71 atoms): 16 to 381 s each on 16 vCPUs (AMD EPYC).", "r²SCAN+rVV10 single point on a slab in our DFT code, with a search for lower electronic states, 2 runs (64 to 71 atoms): 130 to 197 s each on 16 vCPUs (AMD EPYC).", "optB88-vdW single point on a slab in our DFT code, with a search for lower electronic states, 2 runs (64 to 71 atoms): 32 to 74 s each on 16 vCPUs (AMD EPYC).", "RPBE single point on a slab in our DFT code, with a search for lower electronic states, 2 runs (64 to 71 atoms): 24 to 64 s each on 16 vCPUs (AMD EPYC).", "searches for saddles and their ends with a learned potential, and not DFT (71 atoms): 31 s on one shared H100.", "rev-vdW-DF2 force constants of an adsorbate by finite differences in our DFT code, 2 runs (71 atoms): 257 to 391 s each on 16 vCPUs (AMD EPYC)."]}